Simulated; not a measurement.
{"formula": "HfTiN2", "space_group": "P4/mmm", "property": "a calculation that gave no result", "of": {"calculation": "a search for hops in a learned potential", "settings": {"ion": "N", "by": "interstitial"}}, "method": {"name": "a search for hops in a learned potential, for the crystal as relaxed in r²SCAN", "program": "UPET 0.3.1, and the DFT code"}, "structure": {"cell": {"a": 3.116, "c": 4.395}, "sites": [["Hf", "1a", 0, 0, 0], ["Ti", "1d", 0.5, 0.5, 0.5], ["N", "1b", 0, 0, 0.5], ["N", "1c", 0.5, 0.5, 0]], "relaxed_in": "r²SCAN", "starting_structure": "an ordered model of a disordered alloy, made by putting other elements into a structure from the Materials Project or the Crystallography Open Database and relaxing it with the learned potential PET-OMat"}, "ground_state": {"method": "r²SCAN", "program": "dft", "energy_above_hull_meV_per_atom": 46, "magnetic_order": "none"}, "notes_on_the_results": {"notes": ["No barrier is given for interstitial N, since the search in the learned potential failed to reach the saddle of a hop that may decide the barrier, and a second search, in PET-OMat, gave no sound path either. So DFT had no sound path to calculate. The search ran in the learned potential PET-MAD, in a supercell of 64 atoms that repeats every 8.8 Å, with the crystal's lattice held. The interstitial and its saddles were then relaxed again in a cell of 320 atoms (16.5 Å), whose energies are given. The interstitial is at (0.00, 0.23, 0.50), with 2 Ti at 1.98 Å and 1 N at 1.41 Å. Energies are counted from the interstitial's lowest form. The lowest hops are one of 0.70 Å along a, with its saddle at 1.03 eV; one in which 2 atoms move together, by 3.19 and 3.19 Å, at 1.03 eV; one in which 2 atoms move together, by 2.83 and 2.82 Å, at 1.84 eV (1.25 in the smaller cell); one in which 2 atoms move together, by 3.51 and 2.83 Å, at 2.42 eV; one of 4.45 Å in the bc plane, at 2.53 eV. Of 40 candidate hops, 5 were followed to a saddle. As the potential relaxes them, without DFT, the hops that it followed to a saddle cross the crystal in the ab plane at 1.03 eV, which is at best an upper limit. That figure doesn't count as a value. Halfway along, and roughly relaxed by the potential in the smaller cell, one hop whose saddle wasn't reached lies at 1.34 eV. The search broke down there, so that is no result. Its band had its highest image at 3.19 eV when given up, which is no result either. The search was then repeated with PET-OMat as the potential. As the potential relaxes them, without DFT, the hops that it followed to a saddle cross the crystal in the ab plane at 1.02 eV, which is at best an upper limit. That figure doesn't count as a value. Halfway along, and roughly relaxed by the potential in the smaller cell, one hop whose saddle wasn't reached lies at 1.72 eV. The search broke down there, so that is no result. Its band had its highest image at 38.36 eV when given up, which is no result either. Every barrier, place, length and energy here, but the perfect crystal's, comes from structures that the learned potential relaxed and DFT didn't. Fixed settings of the search for hops, unless a run says otherwise: BFGS relaxes the defect's forms to 0.015 eV/Å or for 150 steps, whichever comes first. A band starts with 5 to 9 images between its ends, and has springs of 1 eV/Å² and the improved tangent. FIRE moves it to 0.3 eV/Å or for 25 steps, and then, with its top image climbing and looser limits for the others, to 0.04 eV/Å or for 80 steps. A band that passes a resting place is split there. A top image that hasn't settled is then moved on its own, by BFGS. A hop is given up if its ends relax to other places, if over 0.12 eV/Å is left on its top image, or if an atom jumps over 2.2 Å between images. In a larger cell BFGS relaxes each form and saddle to 0.01 eV/Å or for 110 steps, with a saddle kept from moving along its band. Any band still running 120 minutes into the search is stopped, and so is any relaxation at 180 minutes. Within one search, any second potential only recalculates the energies, with no atom moved, and its figures aren't given here.", "In hindsight, the atoms don't move in step in the hops whose moves are 3.19 and 3.19 Å; and 2.83 and 2.82 Å, though they're said to move together. At the top of each path, at least one of them has under a third of the fastest one's pace, for the length of its move.", "The remaining notes are on the crystal's structure and ground state.", "Another structure of this formula, one from Alexandria in space group I4_1/amd, lies 6 meV per atom below the crystal."]}, "run_times": {"this_calculation": ["The learned potential PET-MAD, relaxations and nudged elastic bands for an interstitial's hops (65 atoms, at least 5 paths, minima and saddles relaxed again with 321 atoms): 2.0 h on 16 vCPUs (AMD EPYC).", "The learned potential PET-OMat, relaxations and nudged elastic bands for an interstitial's hops (65 atoms, at least 7 paths, minima and saddles relaxed again with 321 atoms): 1.8 h on 16 vCPUs (Intel Xeon).", "Together these used 61 vCPU-hours."]}}